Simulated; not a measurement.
{"formula": "ZnNiAs2O7", "space_group": "P2_1/c", "property": "band gap and magnetic moments under pressure", "method": {"name": "r²SCAN+U (U = 2.4 eV on Ni), from cells of slightly less and more volume with the shape and atoms relaxed, at 0 K", "program": "dft", "known_error": "In our tests of r²SCAN on nine mostly stiff crystals without moments, the gap's dE/d ln V was on average 1.0 eV from the measured one and its dE/dP 7 meV per GPa, though a soft crystal's error per GPa can be many times that, and those tests say nothing of a magnet's slopes."}, "notes": ["The remaining notes are on the crystal's structure and ground state.", "In our tests on oxides of divalent Mn or Ni, the gap in r²SCAN with a U was mostly too narrow, by up to 1.8 eV.", "r²SCAN+U can choose the wrong magnetic order, or give one to a crystal that really has none."], "structure": {"cell": {"a": 7.173, "b": 8.508, "c": 9.54, "beta": 113.97}, "sites": [["Zn", "4e", 0.2337, 0.0666, 0.1135], ["Ni", "4e", 0.3089, 0.0647, 0.6773], ["As", "4e", 0.0509, 0.7367, 0.735], ["As", "4e", 0.4753, 0.7253, 0.0368], ["O", "4e", 0.022, 0.595, 0.6054], ["O", "4e", 0.1123, 0.5907, 0.1881], ["O", "4e", 0.1505, 0.2451, 0.7172], ["O", "4e", 0.2372, 0.6652, 0.9062], ["O", "4e", 0.3687, 0.2397, 0.5551], ["O", "4e", 0.4547, 0.6014, 0.6143], ["O", "4e", 0.4781, 0.0742, 0.3409]], "relaxed_in": "r²SCAN+U (U = 2.4 eV on Ni)", "starting_structure": "a calculated one from the Materials Project"}, "values": {"gap_slope_with_pressure_meV_per_GPa": 21.7, "gap_slope_with_log_volume_eV": -2.35, "least_direct_gap_slope_with_log_volume_eV": -3.0, "log_moment_slope_with_log_volume": 0.01, "hydrostatic_bulk_modulus_GPa": 108}, "ground_state": {"method": "r²SCAN+U", "program": "dft", "energy_above_hull_meV_per_atom": 21, "band_gap_eV": 3.0, "magnetic_order": "antiferromagnetic"}, "notes_on_the_results": {"notes": ["With 2% less and more volume (steps of 0.02 in ln V), and the shape and atoms relaxed, in the same magnetic order, the pressure changes by +2.25 and −2.08 GPa, which is a bulk modulus of 108 GPa. Each 1% of volume changes a by 0.22%, b by 0.25% and c by 0.32%, and the angles too.", "The r²SCAN+U gap changes by +48 meV when squeezed and by −46 meV when stretched, so dE/d ln V is −2.35 eV and dE/dP is 21.7 meV per GPa.", "The least direct gap changes by +58 meV when squeezed and by −62 meV when stretched, so its dE/d ln V is −3.00 eV and its dE/dP is 27.7 meV per GPa.", "The integral of the spin density's size, which is 0.18 μB per atom, changes by −0.02% when squeezed and by +0.01% when stretched, so d ln m/d ln V is 0.01."]}, "run_times": {"this_property": ["r²SCAN+U relaxation in a fixed cell, 9 runs (44 atoms, 72 k-points, spin-polarised): from 3.5 min (4 steps) to 9.0 min (5 steps) on 16 vCPUs (Intel Xeon), summing to 55 min.", "r²SCAN+U single point with band energies, 3 runs (44 atoms, 72 k-points, bands at 47 k-points, spin-polarised): 2.9 to 3.5 min each on 16 vCPUs (Intel Xeon), summing to 9.4 min.", "Together these used 17 vCPU-hours."]}}